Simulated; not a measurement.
{"formula": "Mo2BC", "space_group": "Cmcm", "property": "plasma frequency and Fermi velocity", "method": {"name": "r²SCAN", "program": "The DFT code and BoltzTraP2 26.3.1", "known_error": "In our tests on 28 metals, its plasma frequencies missed the measured ones by 13% in the median and were mostly too high, most of all in the magnets Fe and FeSn, at 1.7 and 2.6 times the measured."}, "notes": ["BoltzTraP2 interpolated the bands from 2875 irreducible k-points. The sums over the Fermi surface are at 300 K, without spin–orbit coupling. The plasma frequency is Drude's, unscreened. All electrons are taken to have one mean free path λ, which isn't calculated. Correlations that make electrons heavier are left out."], "structure": {"cell": {"a": 3.096, "b": 17.416, "c": 3.066}, "sites": [["Mo", "4c", 0, 0.0718, 0.25], ["Mo", "4c", 0, 0.3153, 0.25], ["B", "4c", 0, 0.4715, 0.25], ["C", "4c", 0, 0.1914, 0.25]], "relaxed_in": "r²SCAN", "starting_structure": "a calculated one from the Materials Project"}, "values": {"plasma_frequency_eV": 4.84, "rms_fermi_velocity_1e5_m_per_s": 5.08, "resistivity_times_mean_free_path_1e-16_ohm_m2": 11.3, "lowest_plasma_frequency_eV": 3.14, "highest_plasma_frequency_eV": 5.56, "resistivity_times_mean_free_path_along_best_axis_1e-16_ohm_m2": 8.76, "resistivity_times_mean_free_path_along_worst_axis_1e-16_ohm_m2": 23.7}, "ground_state": {"method": "r²SCAN", "program": "dft", "energy_above_hull_meV_per_atom": 63, "magnetic_order": "none"}, "notes_on_the_results": {"notes": ["The plasma frequency is 5.56 eV along a, 5.44 along c and 3.14 along b, with a root mean square of 4.84.", "The resistivity times λ is 8.76 × 10⁻¹⁶ Ω m² along a, 9.15 along c and 23.7 along b, with a harmonic mean of 11.3."]}, "run_times": {"this_property": ["r²SCAN single point with band energies (8 atoms, 640 k-points, bands at 162 k-points): 14 s on 4 vCPUs (AMD EPYC).", "r²SCAN single point with band energies, 7 runs (8 atoms, 640 k-points): from 5 s (bands at 396 k-points) to 16 s (bands at 1,437 k-points) on 16 vCPUs, summing to 65 s.", "BoltzTraP2, band interpolation and Boltzmann transport, 4 runs (8 atoms, 7 bands): from 5 s (162 irreducible k-points) to 46 s (2,875 irreducible k-points) on 4 vCPUs (Intel Xeon), summing to 67 s.", "Together these used 23 vCPU-minutes."]}}